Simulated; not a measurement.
{"formula": "NaAsS2", "space_group": "P2_1/c", "property": "relaxed structure and ground state", "method": {"name": "PBEsol", "program": "VASP 6.6.1", "in_general": "The crystal is relaxed with density functional theory in VASP, a plane-wave PAW code, using PBEsol, a GGA functional, with spin. DFT starts from a learned potential's guess (PET-MAD or PET-OMat) where that lies near the starting structure, and from the starting structure too where the guess goes far. A few collinear magnetic orders are tried wherever a moment survives, and the relaxation keeps the starting symmetry unless such an order lowers it. All this is at 0 K, for perfectly ordered crystals, without zero-point energy, spin–orbit coupling, a Hubbard U or long-range dispersion forces. VASP gives the energies, forces and stresses, and our own optimiser moves the atoms and the cell, with the stress corrected for the finite cutoff."}, "values": {"volume_Å3_per_atom": 22.74, "density_g_per_cm3": 2.96, "formation_energy_eV_per_atom": -0.6, "band_gap_eV": 1.27, "least_direct_gap_eV": 1.43, "magnetic_order": "none"}, "structure": {"cell": {"a": 5.817, "b": 11.362, "c": 5.507, "beta": 91.21}, "sites": [["Na", "4e", -0.0012, 0.1242, 0.2626], ["As", "4e", 0.4481, 0.1449, 0.7551], ["S", "4e", 0.0749, 0.1257, 0.7653], ["S", "4e", 0.4921, 0.6556, 0.1677]], "relaxed_in": "PBEsol", "starting_structure": "a measured one from the Crystallography Open Database", "before_relaxation": {"space_group": "P2_1/c", "cell": {"a": 5.859, "b": 11.291, "c": 5.569, "beta": 92.95}, "sites": [["Na", "4e", 0.0095, 0.1246, 0.2687], ["As", "4e", 0.4606, 0.1416, 0.7779], ["S", "4e", 0.0922, 0.1242, 0.7753], ["S", "4e", 0.4768, 0.6607, 0.1303]]}}, "measured": ["Measured at an unlisted temperature: a = 5.859 Å, b = 11.291 Å, c = 5.569 Å and β = 92.95° (Palazzi and Jaulmes, Acta Crystallographica B 33, 908, 1977; COD 2107325). The relaxed volume is 1.1% smaller. In the measured cell, the relaxed fractional coordinates put every atom within 0.23 Å of its measured place."], "notes_on_the_results": {"notes": ["Relaxed NaAsS₂: space group P2_1/c, 16 atoms in the primitive cell, 22.74 Å³ per atom, 2.96 g/cm³", "Neighbours: Na has 6 S at 2.78 to 3.00 Å [NaS₆ octahedron, angles 74 to 108°]. As has 3 S (1 at 2.18, 1 at 2.33 and 1 at 2.36 Å) [AsS₃ trigonal pyramid]. S1 has 1 As at 2.18 Å and 4 Na (1 at 2.78, 1 at 2.79 and 2 at 2.88 Å). S2 has 2 As at 2.33 and 2.36 Å (102° apart) and 2 Na at 2.91 and 3.00 Å. The shortest Na–Na distance is 3.85 Å.", "DFT ends in this structure both from the starting structure and from a learned potential's guess.", "Formation energy: −0.600 eV per atom, from bcc Na (space group Im-3m), grey As (space group R-3m) and orthorhombic S₈ (space group Fddd).", "Magnetism: no moments survive from a start with parallel spins.", "Band gap (PBEsol): 1.27 eV, indirect, from a point near k = (0.29, 0, −0.26) to the zone-boundary point k = (0.5, 0, 0). The least direct gap is 1.43 eV, at the zone-boundary point k = (0.5, 0, 0). Here k is in the reciprocal axes of the conventional cell."]}, "run_times": {"this_calculation": ["VASP, PBEsol single point, 3 runs (16 atoms): from 42 s (16 k-points, spin-polarised, light settings) to 57 s (60 k-points) on 32 vCPUs, summing to 2.4 min.", "The learned potential PET-OMat, finite-difference Hessian to precondition DFT's relaxation, 3 runs (16 atoms): 9 to 11 s each on 4 vCPUs (AMD EPYC), summing to 29 s.", "VASP, PBEsol relaxation, 3 runs (16 atoms): from 74 s (8 k-points, 4 steps) to 1.8 min (16 k-points, 5 steps) on 32 vCPUs (AMD EPYC), summing to 4.6 min.", "VASP, PBEsol single point with band energies (16 atoms, 24 k-points, bands at 110 k-points): 90 s on 32 vCPUs (Intel Xeon).", "Together these used 4.5 vCPU-hours."]}}